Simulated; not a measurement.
{"formula": "BiRhSbO6", "space_group": "P-31c", "property": "Bader charges", "method": {"name": "r²SCAN, with Bader's analysis of the density", "program": "our DFT code", "known_error": "In our tests on over 100 crystals, our DFT code's and VASP's mean charges of an element differed by 0.01 e in the median, and by about 0.3 e at most, in perchlorates, where our DFT code's match a calculation with all the electrons."}, "notes": ["A Bader charge is not an oxidation state: in a salt it's usually smaller, and in an alloy it also counts how the atoms share the space.", "Our own script averages the atoms' charges, and gives any maximum of the density on a bond between two like atoms of a non-metal or metalloid to those atoms.", "Electrons between the atoms, as in an electride, count as an atom's unless the density has a maximum there.", "The values leave out spin–orbit coupling.", "The remaining notes are on the crystal's structure and ground state.", "Without a U, r²SCAN can turn an insulating oxide or halide with moments into a metal.", "The magnetic orders were compared without spin–orbit coupling, which is strong on Rh, and can change which is lowest.", "r²SCAN can give a metal moments that are too large, or that the real one lacks, and can choose the wrong order."], "values": {"mean_charges_e": {"Bi": 2.13, "Rh": 1.62, "Sb": 3.01, "O": -1.13}, "mean_basin_volumes_Å3": {"Bi": 17.6, "Rh": 11.0, "Sb": 9.2, "O": 13.3}}, "structure": {"cell": {"a": 5.246, "c": 9.858}, "sites": [["Bi", "2b", 0, 0, 0], ["Rh", "2c", "1/3", "2/3", 0.25], ["Sb", "2d", "2/3", "1/3", 0.25], ["O", "12i", 0.0007, 0.366, 0.1395]], "relaxed_in": "r²SCAN", "starting_structure": "a calculated one from the Alexandria database"}, "ground_state": {"method": "r²SCAN", "program": "our DFT code", "energy_above_hull_meV_per_atom": 70, "magnetic_order": "ferromagnetic"}, "run_times": {"this_property": ["Our DFT code, r²SCAN single point with Bader charges (18 atoms, 600 k-points, spin-polarised): 30 s on 16 vCPUs (AMD EPYC)."]}}